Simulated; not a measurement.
{"formula": "LaCuOSe", "space_group": "P4/nmm", "property": "the gap and the moments in HISS, a hybrid with two range separations", "method": {"name": "a middle-range hybrid, starting from the crystal as relaxed in r²SCAN", "program": "dft", "run_in": "HISS", "in_general": "HISS has exact exchange only at middle range (Lucero et al., 2012). Spin–orbit coupling and zero-point motion are left out. Allowing for those, in our tests it usually beat HSE06 in main-group semiconductors above 1.5 eV (tetrahedral ones mostly within 0.3), copper and silver halides, and wide-gap ionic crystals, though there it stays too narrow. Narrower gaps were too wide, and transition-metal oxides' by up to 3 eV. The DFT code gives the levels and the moments, and our own scripts find the band edges among them.", "caveats": ["The authors of HISS fitted its three parameters partly to the band gaps of a small set of solids, and this crystal may have been among them."]}, "notes": ["The DFT code calculated the crystal as relaxed in r²SCAN, with no atom moved, in HISS, which has exact exchange only at middle range, on PBE: at most 36%, where two electrons are 0.8 Å apart, and none where they meet or are far apart."], "values": {"band_gap_by_HISS_in_eV": 3.17, "excess_of_the_least_direct_gap_over_the_band_gap_by_HISS_in_eV": 0}, "structure": {"origin_choice": 2, "cell": {"a": 4.057, "c": 8.815}, "sites": [["La", "2c", 0.25, 0.25, 0.3596], ["Cu", "2a", 0.75, 0.25, 0], ["O", "2b", 0.75, 0.25, 0.5], ["Se", "2c", 0.25, 0.25, 0.8331]], "relaxed_in": "r²SCAN", "starting_structure": "a measured one from the Crystallography Open Database"}, "notes_on_the_results": {"notes": ["Band gap (HISS): 3.17 eV, direct, at Γ. r²SCAN's own gap is 1.84 eV, and direct."]}, "run_times": {"this_calculation": ["HISS single point with band energies (8 atoms, 64 k-points, bands at 2 k-points): 48 s on 16 vCPUs (AMD EPYC)."]}}